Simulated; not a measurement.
{"subject": "Diffusion of Mo along the Σ9 (114)[1-10] symmetric tilt boundary of Rh (fcc)", "series": ["Solutes and the host's own atoms diffusing along the Σ9 (114)[1-10] symmetric tilt boundary of Rh (fcc), in which the moving element changes", "Diffusion of Mo along grain boundaries of Rh (fcc), in which the boundary changes", "Diffusion of Mo along the Σ9 (114)[1-10] symmetric tilt boundary of metals, in which the host changes"], "method": "Plane-wave PAW r²SCAN, at a cutoff of 450 eV, with no spin–orbit coupling, zero-point energy, tunnelling or entropy. The periodic cell has 216 sites and one defect, 10.7 Å from its images. Its size is fixed, as are the atoms at its second boundary, 12.3 Å away. The perfect crystal's cell has 108 sites, and meshes that are about as dense. A learned potential proposed the defect's forms and the hops between them, some of several atoms at once, within about 4.5 Å of the boundary. An optimiser of ours then relaxed on r²SCAN's forces the forms that might be lowest, and the forms and saddles of the lowest routes, aiming at 0.03 eV/Å, on 4 k-points and with a Gaussian smearing of 0.25 eV. Those runs had no spin. It passed by those of the host's hops that the potential, corrected by the case's DFT results, put about 0.3 eV or more under their route's top. Hops in which atoms pass from site to site in a ring round the cell were left out. Each relaxed hop was traced from end to end, in steps that move no atom by more than about 1 Å, so a short one may have no points but its ends and its top. No frequencies were calculated. Each energy is a single point on 20 k-points, with a search for lower electronic states, extrapolated from a smearing of 0.15 eV. There the program solves a few k-points and interpolates to the rest, and the search's trials take a coarser mesh. The other methods are such single points on r²SCAN's deciding structures, on 20 k-points, scaled to their own volume of Rh: PBEsol (360 eV, lengths × 0.9943) and RPBE (360 eV, lengths × 1.0142). Lengths, charges and moments are r²SCAN's. A route is a chain of hops that carries Mo on without end, at least partly along the named direction, and its migration barrier is its highest point over that defect's lowest form. A guest and its vacancy or extra atom travel together, within about half the cell's width, so routes on which they part are left out. Each activation energy counts from the lowest state in its own cell, so where the boundary binds the mover it can have a higher one than the crystal and still carry more. An activation energy adds the cost of forming that defect from the lowest state of Mo in the same cell, with the host's atoms taken from or given to the perfect crystal.", "known_errors": "In random cases without a gap, a second search, twice as hard and on another potential, changed the easiest direction's value by 0.03 eV on average (2% of the mean value), and by over 0.1 eV in 4 of 32, and the other direction's by 0.02 eV on average (1% of the mean value), and by over 0.1 eV in 3 of 32. In tests, mostly of metals' grain boundaries, a new search in a cell of about twice the area changed the easiest direction's value by 0.15 eV on average (8% of the mean value), and by over 0.1 eV in 7 of 12, and the other direction's by 0.13 eV on average (6% of the mean value), and by over 0.1 eV in 3 of 11. One ordered boundary or interface at 0 K isn't a real one, which is more disordered and has many routes.", "lab_check": "This sort missed its lab check, of activation energies in metals. Differences between guests in one metal were off by 0.41 eV, or 148% of their measured size. Differences between metals' self-diffusion were off by 0.50 eV, or 54% of their measured size. Most guests' measurements are of the triple product, which includes segregation, and were compared with the route's top over the guest in the perfect crystal. The median of three of our higher-energy boundaries stood for a polycrystal. Each was taken in its easiest direction, though a real polycrystal needs the harder ones too.", "clean_boundary": {"method": "r²SCAN", "crystal": "fcc", "sigma": 9, "disorientation_deg": 38.94, "energy_J_m2": 1.258, "excess_volume_A": 0.16, "work_of_separation_J_m2": 4.35, "roomiest_hole_radius_A": 2.01, "roomiest_hole_radius_in_the_bulk_A": 1.9, "repeat_in_coincidence_cells": 1, "found_by": "A search of 1,774 trials on interatomic potentials, ranked by the learned PET-MAD, varied the grains' slide, the boundary's number of atoms and its repeat, at the crystal's composition. r²SCAN relaxed the lowest candidates, and this is the lowest of those that ended soundly, or the simplest that ties with it. Another form lies within 3% of its energy."}, "doubts": ["Some of these results are doubtful; see the notes after them."], "in_the_perfect_crystal": [{"defect": "Mo on a site", "searched": {"PET-MAD": {"starts": 5, "forms": 1}, "r²SCAN": {"forms": 1}}, "forms": [{"form": "A", "Mo": {"neighbours_A": {"Rh": [2.67, 2.67, 2.67, 2.67, 2.67, 2.67, 2.67, 2.67, 2.67, 2.67, 2.67, 2.67]}, "next_atom_beyond_those_A": 3.8, "Voronoi_volume_A3": 13.5, "from_the_nearest_Rh_site_A": 0.0, "Bader_charge_e": 1.08}, "over_the_lowest_form_eV": {"r²SCAN": 0.0}}], "lowest_form_over_the_lowest_state_of_Mo_here_eV": {"r²SCAN": 0.0, "PBEsol": 0.0, "RPBE": 0.0}}, {"defect": "Mo in place of Rh, with one Rh vacancy", "searched": {"PET-MAD": {"starts": 20, "forms": 6, "paths": 12}, "r²SCAN": {"forms": 3, "paths": 2}}, "forms": [{"form": "A", "Mo": {"neighbours_A": {"Rh": [2.65, 2.65, 2.65, 2.65, 2.67, 2.67, 2.68, 2.69, 2.69, 2.69, 2.69, 2.72]}, "next_atom_beyond_those_A": 3.77, "Voronoi_volume_A3": 13.5, "from_the_nearest_Rh_site_A": 0.04, "Bader_charge_e": 1.09}, "emptiest_Rh_site_before_it_was_emptied": {"neighbours_A": {"Rh": [2.69, 2.69, 2.69, 2.69, 2.69, 2.69, 2.69, 2.69, 2.69, 2.69, 2.69, 2.69]}, "next_atom_beyond_those_A": 3.8, "Voronoi_volume_A3": 13.7}, "nearest_atom_to_that_site_now_A": 2.64, "Mo_to_that_A": 5.33, "over_the_lowest_form_eV": {"r²SCAN": 0.0}}, {"form": "B", "Mo": {"neighbours_A": {"Rh": [2.67, 2.67, 2.67, 2.67, 2.67, 2.67, 2.67, 2.67, 2.67, 2.67, 2.67, 2.68]}, "next_atom_beyond_those_A": 3.8, "Voronoi_volume_A3": 13.5, "from_the_nearest_Rh_site_A": 0.0, "Bader_charge_e": 1.09}, "emptiest_Rh_site_before_it_was_emptied": {"neighbours_A": {"Rh": [2.69, 2.69, 2.69, 2.69, 2.69, 2.69, 2.69, 2.69, 2.69, 2.69, 2.69, 2.69]}, "next_atom_beyond_those_A": 3.8, "Voronoi_volume_A3": 13.7}, "nearest_atom_to_that_site_now_A": 2.63, "Mo_to_that_A": 7.11, "over_the_lowest_form_eV": {"r²SCAN": 0.04}}, {"form": "C", "Mo": {"neighbours_A": {"Rh": [2.62, 2.62, 2.62, 2.62, 2.67, 2.67, 2.68, 2.7, 2.7, 2.7, 2.7]}, "next_atom_beyond_those_A": 3.74, "Voronoi_volume_A3": 14.3, "from_the_nearest_Rh_site_A": 0.05, "Bader_charge_e": 1.08}, "emptiest_Rh_site_before_it_was_emptied": {"neighbours_A": {"Rh": [2.69, 2.69, 2.69, 2.69, 2.69, 2.69, 2.69, 2.69, 2.69, 2.69, 2.69, 2.69]}, "next_atom_beyond_those_A": 3.8, "Voronoi_volume_A3": 13.7}, "nearest_atom_to_that_site_now_A": 2.63, "Mo_to_that_A": 2.64, "over_the_lowest_form_eV": {"r²SCAN": 0.15}}], "lowest_form_over_the_lowest_state_of_Mo_here_eV": {"r²SCAN": 1.73, "PBEsol": 1.97, "RPBE": 1.63}, "main_hops": [{"hop": 1, "between_forms": ["C", "C"], "atoms_that_move_A": [["Mo", 2.59]], "Mo_at_the_top": {"neighbours_A": {"Rh": [2.42, 2.42, 2.42, 2.43, 2.91, 2.91, 2.93, 2.93]}, "next_atom_beyond_those_A": 3.53, "Voronoi_volume_A3": 16.9, "Bader_charge_e": 1.09}, "top_over_its_two_ends_eV": {"r²SCAN": [2.05, 2.05]}, "top_over_the_lowest_form_eV": {"r²SCAN": 2.2}}], "lowest_route_in_any_direction": {"hops_in_a_repeat": 4, "repeat_A": 2.69, "highest_hop": 1, "migration_barrier_eV": {"r²SCAN": 2.2, "PBEsol": 2.26, "RPBE": 2.06}}}, {"defect": "Mo as an interstitial, or on a site beside an interstitial Rh atom", "not_calculated": "The learned potential put this defect's forms, and any routes that it found, over 1 eV above another's."}], "at_the_boundary": [{"defect": "Mo on a site", "searched": {"PET-MAD": {"starts": 26, "forms": 10}, "r²SCAN": {"forms": 5}}, "forms": [{"form": "A", "Mo": {"height_A": 1.05, "neighbours_A": {"Rh": [2.56, 2.56, 2.57, 2.66, 2.67, 2.68, 2.68, 2.78, 2.78, 2.82, 2.84, 2.84]}, "next_atom_beyond_those_A": 3.64, "Voronoi_volume_A3": 13.9, "from_the_nearest_Rh_site_A": 0.03, "Bader_charge_e": 1.08}, "over_the_lowest_form_eV": {"r²SCAN": 0.0}}, {"form": "B", "Mo": {"height_A": 3.34, "neighbours_A": {"Rh": [2.64, 2.64, 2.65, 2.65, 2.66, 2.66, 2.67, 2.67, 2.68, 2.7, 2.7, 2.77]}, "next_atom_beyond_those_A": 3.81, "Voronoi_volume_A3": 13.5, "from_the_nearest_Rh_site_A": 0.04, "Bader_charge_e": 1.08}, "over_the_lowest_form_eV": {"r²SCAN": 0.12}}], "lowest_form_over_the_lowest_state_of_Mo_here_eV": {"r²SCAN": 0.0, "PBEsol": 0.0, "RPBE": 0.0}}, {"defect": "Mo in place of Rh, with one Rh vacancy", "searched": {"PET-MAD": {"starts": 242, "forms": 220, "paths": 351}, "r²SCAN": {"forms": 29, "paths": 17, "further_tops_looked_at": 10}}, "forms": [{"form": "A", "Mo": {"height_A": 1.05, "neighbours_A": {"Rh": [2.58, 2.58, 2.58, 2.65, 2.65, 2.68, 2.68, 2.79, 2.8, 2.8, 2.83, 2.83]}, "next_atom_beyond_those_A": 3.7, "Voronoi_volume_A3": 13.9, "from_the_nearest_Rh_site_A": 0.07, "Bader_charge_e": 1.09}, "emptiest_Rh_site_before_it_was_emptied": {"height_A": 3.2, "neighbours_A": {"Rh": [2.57, 2.62, 2.62, 2.62, 2.63, 2.63, 2.64, 2.64, 2.69, 2.69, 2.69]}, "next_atom_beyond_those_A": 3.63, "Voronoi_volume_A3": 13.6}, "nearest_atom_to_that_site_now_A": 2.43, "Mo_to_that_A": 5.14, "over_the_lowest_form_eV": {"r²SCAN": 0.0}}, {"form": "B", "Mo": {"height_A": 0.65, "neighbours_A": {"Rh": [2.48, 2.55, 2.55, 2.58, 2.59, 2.62, 2.64, 2.66, 2.68, 2.99]}, "next_atom_beyond_those_A": 3.61, "Voronoi_volume_A3": 14.4, "from_the_nearest_Rh_site_A": 0.02, "Bader_charge_e": 1.08}, "emptiest_Rh_site_before_it_was_emptied": {"height_A": 0.66, "neighbours_A": {"Rh": [2.57, 2.58, 2.58, 2.6, 2.63, 2.63, 2.69, 2.69, 2.71, 2.71, 3.01]}, "next_atom_beyond_those_A": 3.61, "Voronoi_volume_A3": 13.9}, "nearest_atom_to_that_site_now_A": 2.43, "Mo_to_that_A": 2.69, "over_the_lowest_form_eV": {"r²SCAN": 0.32}}, {"form": "C", "Mo": {"height_A": 1.08, "neighbours_A": {"Rh": [2.52, 2.55, 2.56, 2.64, 2.66, 2.67, 2.68, 2.74, 2.77, 2.82, 2.88]}, "next_atom_beyond_those_A": 3.6, "Voronoi_volume_A3": 14.4, "from_the_nearest_Rh_site_A": 0.04, "Bader_charge_e": 1.07}, "emptiest_Rh_site_before_it_was_emptied": {"height_A": 0.06, "neighbours_A": {"Rh": [2.59, 2.59, 2.63, 2.63, 2.67, 2.67, 2.69, 2.69, 2.83, 2.83, 2.85, 2.85]}, "next_atom_beyond_those_A": 3.61, "Voronoi_volume_A3": 14.0}, "nearest_atom_to_that_site_now_A": 2.49, "Mo_to_that_A": 2.86, "over_the_lowest_form_eV": {"r²SCAN": 0.39}}, {"form": "D", "Mo": {"height_A": 0.66, "neighbours_A": {"Rh": [2.53, 2.55, 2.55, 2.59, 2.63, 2.64, 2.67, 2.67, 2.69, 2.69, 2.98]}, "next_atom_beyond_those_A": 3.6, "Voronoi_volume_A3": 13.7, "from_the_nearest_Rh_site_A": 0.02, "Bader_charge_e": 1.06}, "emptiest_Rh_site_before_it_was_emptied": {"height_A": 3.2, "neighbours_A": {"Rh": [2.57, 2.62, 2.62, 2.62, 2.63, 2.63, 2.64, 2.64, 2.69, 2.69, 2.69]}, "next_atom_beyond_those_A": 3.63, "Voronoi_volume_A3": 13.6}, "nearest_atom_to_that_site_now_A": 2.41, "Mo_to_that_A": 3.71, "over_the_lowest_form_eV": {"r²SCAN": 0.41}}, {"form": "E", "Mo": {"height_A": 0.71, "neighbours_A": {"Rh": [2.46, 2.57, 2.57, 2.6, 2.6, 2.67, 2.67, 2.69, 2.69, 2.95]}, "next_atom_beyond_those_A": 3.6, "Voronoi_volume_A3": 14.7, "from_the_nearest_Rh_site_A": 0.06, "Bader_charge_e": 1.06}, "emptiest_Rh_site_before_it_was_emptied": {"height_A": 3.2, "neighbours_A": {"Rh": [2.57, 2.62, 2.62, 2.62, 2.63, 2.63, 2.64, 2.64, 2.69, 2.69, 2.69]}, "next_atom_beyond_those_A": 3.63, "Voronoi_volume_A3": 13.6}, "nearest_atom_to_that_site_now_A": 2.46, "Mo_to_that_A": 2.51, "over_the_lowest_form_eV": {"r²SCAN": 0.53}}, {"form": "F", "Mo": {"height_A": 0.06, "neighbours_A": {"Rh": [2.54, 2.56, 2.59, 2.6, 2.6, 2.65, 2.68, 2.69, 2.77, 2.8, 2.83]}, "next_atom_beyond_those_A": 3.52, "Voronoi_volume_A3": 14.2, "from_the_nearest_Rh_site_A": 0.01, "Bader_charge_e": 1.06}, "emptiest_Rh_site_before_it_was_emptied": {"height_A": 1.08, "neighbours_A": {"Rh": [2.57, 2.58, 2.58, 2.67, 2.67, 2.69, 2.69, 2.83, 2.83, 2.83, 2.83, 2.9]}, "next_atom_beyond_those_A": 3.63, "Voronoi_volume_A3": 14.1}, "nearest_atom_to_that_site_now_A": 2.44, "Mo_to_that_A": 2.82, "over_the_lowest_form_eV": {"r²SCAN": 0.55}}], "lowest_form_over_the_lowest_state_of_Mo_here_eV": {"r²SCAN": 1.19, "PBEsol": 1.37, "RPBE": 1.11}, "main_hops": [{"hop": 1, "between_forms": ["B", "B"], "atoms_that_move_A": [["Mo", 2.7]], "Mo_at_the_top": {"height_A": 0.97, "neighbours_A": {"Rh": [2.39, 2.43, 2.49, 2.5, 2.54, 2.68, 2.71]}, "next_atom_beyond_those_A": 3.23, "Voronoi_volume_A3": 16.0, "Bader_charge_e": 1.09}, "top_over_its_two_ends_eV": {"r²SCAN": [1.15, 1.15]}, "top_over_the_lowest_form_eV": {"r²SCAN": 1.47}}, {"hop": 2, "between_forms": ["D", "E"], "atoms_that_move_A": [["Rh", 2.69]], "Rh_at_the_top": {"height_A": 2.9, "neighbours_A": {"Rh": [2.44, 2.46, 2.55, 2.59, 2.65, 2.76], "Mo": [2.54]}, "next_atom_beyond_those_A": 3.05, "Voronoi_volume_A3": 16.2, "Bader_charge_e": -0.05}, "top_over_its_two_ends_eV": {"r²SCAN": [1.12, 1.0]}, "top_over_the_lowest_form_eV": {"r²SCAN": 1.53}}, {"hop": 3, "between_forms": ["F", "C"], "atoms_that_move_A": [["Mo", 2.84]], "Mo_at_the_top": {"height_A": 0.5, "neighbours_A": {"Rh": [2.39, 2.43, 2.45, 2.57, 2.63, 2.75, 2.79, 2.92]}, "next_atom_beyond_those_A": 3.18, "Voronoi_volume_A3": 16.4, "Bader_charge_e": 1.08}, "top_over_its_two_ends_eV": {"r²SCAN": [1.45, 1.6]}, "top_over_the_lowest_form_eV": {"r²SCAN": 1.99}}], "lowest_route_along_[1-10]": {"hops_in_a_repeat": 5, "repeat_A": {"[1-10]": 2.69, "[22-1]": 0.0}, "highest_hop": 2, "migration_barrier_eV": {"r²SCAN": 1.53, "PBEsol": 1.6, "RPBE": 1.38}}, "lowest_route_along_[22-1]": {"hops_in_a_repeat": 32, "repeat_A": {"[1-10]": 2.69, "[22-1]": 11.4}, "highest_hop": 3, "migration_barrier_eV": {"r²SCAN": 1.99, "PBEsol": 2.09, "RPBE": 1.86}}}, {"defect": "Mo as an interstitial, or on a site beside an interstitial Rh atom", "searched": {"PET-MAD": {"starts": 174, "forms": 53, "paths": 1283}, "r²SCAN": {"forms": 15, "paths": 8, "further_tops_looked_at": 28}}, "forms": [{"form": "A", "Mo": {"height_A": 0.98, "neighbours_A": {"Rh": [2.55, 2.59, 2.59, 2.69, 2.69, 2.7, 2.7, 2.71, 2.71, 2.74, 2.91, 2.91]}, "next_atom_beyond_those_A": 3.73, "Voronoi_volume_A3": 13.9, "from_the_nearest_Rh_site_A": 0.12, "Bader_charge_e": 1.09}, "Rh_atom_farthest_off_a_site": {"height_A": 1.03, "neighbours_A": {"Rh": [2.34, 2.34, 2.35, 2.51, 2.51, 2.67, 2.83, 2.83]}, "next_atom_beyond_those_A": 3.08, "Voronoi_volume_A3": 13.3, "from_the_nearest_Rh_site_A": 1.41}, "Mo_to_that_A": 5.94, "host_atoms_well_off_their_sites": 2, "over_the_lowest_form_eV": {"r²SCAN": 0.0}}, {"form": "B", "Mo": {"height_A": 0.99, "neighbours_A": {"Rh": [2.55, 2.6, 2.61, 2.67, 2.67, 2.69, 2.7, 2.71, 2.79, 2.85, 2.91, 2.91]}, "next_atom_beyond_those_A": 3.66, "Voronoi_volume_A3": 14.2, "from_the_nearest_Rh_site_A": 0.11, "Bader_charge_e": 1.07}, "Rh_atom_farthest_off_a_site": {"height_A": 1.04, "neighbours_A": {"Rh": [2.33, 2.34, 2.35, 2.49, 2.54, 2.68, 2.78, 2.84]}, "next_atom_beyond_those_A": 3.02, "Voronoi_volume_A3": 13.3, "from_the_nearest_Rh_site_A": 1.4}, "Mo_to_that_A": 3.66, "host_atoms_well_off_their_sites": 2, "over_the_lowest_form_eV": {"r²SCAN": 0.12}}, {"form": "C", "Mo": {"height_A": 0.12, "neighbours_A": {"Rh": [2.62, 2.63, 2.65, 2.66, 2.67, 2.67, 2.68, 2.69, 2.73, 2.81, 2.81, 2.83]}, "next_atom_beyond_those_A": 3.39, "Voronoi_volume_A3": 14.0, "from_the_nearest_Rh_site_A": 0.12, "Bader_charge_e": 1.06}, "Rh_atom_farthest_off_a_site": {"height_A": 1.05, "neighbours_A": {"Rh": [2.34, 2.35, 2.35, 2.5, 2.55, 2.67, 2.75, 2.88]}, "next_atom_beyond_those_A": 3.02, "Voronoi_volume_A3": 13.4, "from_the_nearest_Rh_site_A": 1.42}, "Mo_to_that_A": 5.14, "host_atoms_well_off_their_sites": 2, "over_the_lowest_form_eV": {"r²SCAN": 0.22}}, {"form": "D", "Mo": {"height_A": 0.13, "neighbours_A": {"Rh": [2.63, 2.64, 2.66, 2.66, 2.67, 2.67, 2.68, 2.7, 2.73, 2.8, 2.8, 2.84]}, "next_atom_beyond_those_A": 3.34, "Voronoi_volume_A3": 14.0, "from_the_nearest_Rh_site_A": 0.15, "Bader_charge_e": 1.06}, "Rh_atom_farthest_off_a_site": {"height_A": 1.08, "neighbours_A": {"Rh": [2.34, 2.35, 2.36, 2.48, 2.58, 2.66, 2.74, 2.9, 2.96]}, "next_atom_beyond_those_A": 3.29, "Voronoi_volume_A3": 13.4, "from_the_nearest_Rh_site_A": 1.47}, "Mo_to_that_A": 5.08, "host_atoms_well_off_their_sites": 2, "over_the_lowest_form_eV": {"r²SCAN": 0.26}}, {"form": "E", "Mo": {"height_A": 1.15, "neighbours_A": {"Rh": [2.27, 2.29, 2.35, 2.52, 2.57, 2.7, 2.78, 2.84]}, "next_atom_beyond_those_A": 3.09, "Voronoi_volume_A3": 13.2, "from_the_nearest_Rh_site_A": 1.49, "Bader_charge_e": 1.06}, "host_atoms_well_off_their_sites": 1, "over_the_lowest_form_eV": {"r²SCAN": 0.29}}, {"form": "F", "Mo": {"height_A": 0.01, "neighbours_A": {"Rh": [2.58, 2.59, 2.61, 2.61, 2.63, 2.65, 2.68, 2.82, 2.83, 2.84, 3.09, 3.15, 3.19]}, "next_atom_beyond_those_A": 3.4, "Voronoi_volume_A3": 14.5, "from_the_nearest_Rh_site_A": 0.13, "Bader_charge_e": 1.06}, "Rh_atom_farthest_off_a_site": {"height_A": 1.07, "neighbours_A": {"Rh": [2.33, 2.34, 2.36, 2.51, 2.54, 2.64, 2.82, 2.88]}, "next_atom_beyond_those_A": 2.98, "Voronoi_volume_A3": 13.4, "from_the_nearest_Rh_site_A": 1.46}, "Mo_to_that_A": 3.19, "host_atoms_well_off_their_sites": 2, "over_the_lowest_form_eV": {"r²SCAN": 0.41}}, {"form": "G", "Mo": {"height_A": 0.31, "neighbours_A": {"Rh": [2.36, 2.43, 2.43, 2.54, 2.54, 2.62, 2.63, 2.7, 2.79, 2.79]}, "next_atom_beyond_those_A": 3.33, "Voronoi_volume_A3": 12.9, "from_the_nearest_Rh_site_A": 0.95, "Bader_charge_e": 1.06}, "Rh_atom_farthest_off_a_site": {"height_A": 1.1, "neighbours_A": {"Rh": [2.34, 2.35, 2.55, 2.56, 2.68, 2.81, 2.82], "Mo": [2.36]}, "next_atom_beyond_those_A": 3.06, "Voronoi_volume_A3": 13.5, "from_the_nearest_Rh_site_A": 1.46}, "Mo_to_that_A": 2.36, "host_atoms_well_off_their_sites": 1, "over_the_lowest_form_eV": {"r²SCAN": 0.51}}], "lowest_form_over_the_lowest_state_of_Mo_here_eV": {"r²SCAN": 2.9, "PBEsol": 3.3, "RPBE": 2.75}, "main_hops": [{"hop": 1, "between_forms": ["B", "G"], "atoms_that_move_A": [["Rh", 2.42], ["Mo", 1.99], ["Rh", 1.89], ["Rh", 1.28], ["Rh", 1.18]], "Mo_at_the_top": {"height_A": 0.55, "neighbours_A": {"Rh": [2.3, 2.33, 2.39, 2.44, 2.58, 2.63, 2.65, 2.81, 2.84]}, "next_atom_beyond_those_A": 2.96, "Voronoi_volume_A3": 12.7, "Bader_charge_e": 1.05}, "top_over_its_two_ends_eV": {"r²SCAN": [0.51, 0.12]}, "top_over_the_lowest_form_eV": {"r²SCAN": 0.63}}, {"hop": 2, "between_forms": ["E", "C"], "atoms_that_move_A": [["Rh", 2.33], ["Rh", 2.01], ["Rh", 1.98], ["Mo", 1.37], ["Rh", 1.19]], "Mo_at_the_top": {"height_A": 0.42, "neighbours_A": {"Rh": [2.45, 2.49, 2.5, 2.55, 2.57, 2.62, 2.67, 2.78, 2.8, 2.87, 2.94, 3.13]}, "next_atom_beyond_those_A": 3.63, "Voronoi_volume_A3": 13.4, "Bader_charge_e": 1.07}, "top_over_its_two_ends_eV": {"r²SCAN": [0.51, 0.58]}, "top_over_the_lowest_form_eV": {"r²SCAN": 0.8}}, {"hop": 3, "between_forms": ["F", "D"], "atoms_that_move_A": [["Rh", 2.08], ["Rh", 1.88], ["Rh", 1.3], ["Rh", 1.15]], "Rh_at_the_top": {"height_A": 1.38, "neighbours_A": {"Rh": [2.34, 2.38, 2.38, 2.48, 2.64, 2.68, 2.74, 2.81, 2.96]}, "next_atom_beyond_those_A": 3.29, "Voronoi_volume_A3": 13.5, "Bader_charge_e": 0.0}, "top_over_its_two_ends_eV": {"r²SCAN": [0.44, 0.59]}, "top_over_the_lowest_form_eV": {"r²SCAN": 0.85}}], "lowest_route_along_[1-10]": {"hops_in_a_repeat": 3, "repeat_A": {"[1-10]": 2.69, "[22-1]": 0.0}, "highest_hop": 1, "migration_barrier_eV": {"r²SCAN": 0.63, "PBEsol": 0.63, "RPBE": 0.52}}, "lowest_route_along_[22-1]": {"hops_in_a_repeat": 20, "repeat_A": {"[1-10]": 2.69, "[22-1]": 11.4}, "highest_hop": 3, "migration_barrier_eV": {"r²SCAN": 0.85, "PBEsol": 0.9, "RPBE": 0.78}}}], "result": {"in the perfect crystal": {"carried_in_r²SCAN_by": "Mo in place of Rh, with one Rh vacancy", "activation_energy_eV": {"r²SCAN": 3.93, "PBEsol": 4.23, "RPBE": 3.68}}, "along [1-10]": {"carried_in_r²SCAN_by": "Mo in place of Rh, with one Rh vacancy", "activation_energy_eV": {"r²SCAN": 2.72, "PBEsol": 2.97, "RPBE": 2.5}}, "along [22-1]": {"carried_in_r²SCAN_by": "Mo in place of Rh, with one Rh vacancy", "activation_energy_eV": {"r²SCAN": 3.18, "PBEsol": 3.46, "RPBE": 2.97}}, "segregation_energy_eV_negative_if_bound": {"r²SCAN": -0.21, "PBEsol": -0.21, "RPBE": -0.17}, "easiest_top_over_the_lowest_state_in_the_perfect_crystal_eV": {"r²SCAN": 2.51, "PBEsol": 2.76, "RPBE": 2.33}, "easiest_direction_less_the_perfect_crystal_eV": {"r²SCAN": -1.21, "PBEsol": -1.26, "RPBE": -1.18}, "agreement": "The methods agree on the sign. In r²SCAN, PBEsol and RPBE the activation energy is lower along the boundary. They span 0.08 eV, or 6% of the largest.", "with_the_segregation_energy_counted": {"about": "That difference plus the segregation energy is the change in the activation energy of the flux of Mo, while it's dilute and in equilibrium with the perfect crystal. A strongly bound one soon fills its sites, and then gains less.", "easiest_direction_less_the_perfect_crystal_eV": {"r²SCAN": -1.42, "PBEsol": -1.47, "RPBE": -1.36}, "agreement": "The methods agree on the sign. In r²SCAN, PBEsol and RPBE that flux has a lower activation energy along the boundary. They span 0.11 eV, or 7% of the largest."}, "log10_rates": {"about": "The common logarithm of (kT/h) exp(−E/kT), per second, with that activation energy as E. The prefactor is assumed, and entropies and correlation are left out, so it may be off by a few powers of ten.", "at_100_C": {"easiest direction": {"r²SCAN": -23.8, "PBEsol": -27.2, "RPBE": -20.9, "spread": 6.3}, "perfect crystal": {"r²SCAN": -40.2, "PBEsol": -44.2, "RPBE": -36.8, "spread": 7.4}}, "at_400_C": {"easiest direction": {"r²SCAN": -7.2, "PBEsol": -9.1, "RPBE": -5.6, "spread": 3.5}, "perfect crystal": {"r²SCAN": -16.3, "PBEsol": -18.5, "RPBE": -14.4, "spread": 4.1}}}}, "structures": {"of": "Mo in place of Rh, with one Rh vacancy, at the boundary, relaxed in r²SCAN", "cell_A": [[10.7498, 0.0, 0.0], [5.3749, 11.4019, 0.0], [0.0, 0.0, 24.5042]], "boundary_at_z_A": 12.25, "symbols": "Rh Rh Rh Rh Rh Rh Rh Rh Rh Rh Rh Rh Rh Rh Rh Rh Rh Rh Rh Rh Rh Rh Rh Rh Rh Rh Rh Rh Rh Rh Rh Rh Rh Rh Rh Rh Rh Rh Rh Rh Rh Rh Rh Rh Rh Rh Rh Rh Rh Rh Rh Rh Rh Rh Rh Rh Rh Rh Rh Rh Rh Rh Rh Rh Rh Rh Rh Rh Rh Rh Rh Rh Rh Rh Rh Rh Rh Rh Rh Rh Rh Rh Rh Rh Rh Rh Rh Rh Rh Rh Rh Rh Rh Rh Rh Rh Rh Rh Rh Rh Rh Rh Rh Rh Rh Rh Rh Rh Rh Rh Rh Rh Rh Rh Rh Rh Rh Rh Rh Rh Rh Rh Rh Rh Rh Rh Rh Rh Rh Rh Rh Rh Rh Rh Rh Rh Rh Rh Rh Rh Rh Rh Rh Rh Rh Rh Rh Rh Rh Rh Rh Rh Rh Rh Rh Rh Rh Rh Rh Rh Rh Rh Rh Rh Rh Rh Rh Rh Rh Rh Rh Rh Rh Rh Rh Rh Rh Rh Rh Rh Rh Rh Rh Rh Rh Rh Rh Rh Rh Rh Rh Rh Rh Rh Rh Rh Rh Rh Rh Rh Rh Rh Rh Rh Rh Rh Rh Rh Rh Rh Rh Rh Rh Rh Mo", "lowest_form_A": [[0.67, 2.84, 0.06], [0.67, 10.68, 0.66], [0.67, 6.33, 1.08], [2.02, 1.38, 1.73], [0.67, 7.08, 22.78], [2.02, 0.63, 23.42], [2.02, 4.98, 23.85], [2.02, 8.54, 24.44], [3.36, 2.84, 0.06], [3.36, 10.68, 0.66], [3.36, 6.33, 1.08], [4.7, 1.38, 1.73], [3.36, 7.08, 22.78], [4.7, 0.63, 23.42], [4.7, 4.98, 23.85], [4.7, 8.54, 24.44], [6.05, 2.84, 0.06], [6.05, 10.68, 0.66], [6.05, 6.33, 1.08], [7.39, 1.38, 1.73], [6.05, 7.08, 22.78], [7.39, 0.63, 23.42], [7.39, 4.98, 23.85], [7.39, 8.54, 24.44], [8.73, 2.84, 0.06], [8.73, 10.68, 0.66], [8.73, 6.33, 1.08], [10.08, 1.38, 1.73], [8.73, 7.08, 22.78], [10.08, 0.63, 23.42], [10.08, 4.98, 23.85], [10.08, 8.54, 24.44], [2.01, 4.12, 2.22], [0.67, 8.62, 2.24], [0.67, 11.06, 3.2], [2.01, 6.61, 3.38], [0.67, 2.26, 3.85], [2.01, 9.15, 4.45], [0.67, 4.72, 4.67], [2.02, 0.36, 5.34], [0.67, 7.21, 5.65], [2.01, 2.84, 6.13], [0.67, 9.86, 6.65], [1.99, 5.32, 6.96], [0.67, 0.98, 7.63], [1.99, 7.88, 7.83], [0.67, 3.48, 8.41], [2.0, 10.47, 8.92], [0.67, 8.41, 10.02], [2.02, 1.57, 10.04], [2.0, 4.35, 10.47], [0.67, 6.36, 11.47], [0.67, 2.88, 12.18], [2.0, 8.52, 12.33], [2.01, 0.74, 12.88], [2.0, 5.12, 13.33], [0.67, 10.07, 13.92], [0.67, 7.31, 14.48], [2.02, 2.81, 14.48], [2.02, 0.36, 15.43], [0.67, 4.8, 15.62], [2.02, 9.15, 16.08], [0.67, 2.25, 16.68], [2.02, 6.69, 16.9], [0.67, 11.03, 17.57], [2.02, 4.19, 17.88], [0.67, 8.56, 18.37], [2.01, 1.53, 18.87], [0.67, 6.09, 19.18], [2.02, 10.44, 19.84], [0.67, 3.47, 20.06], [2.01, 7.98, 20.66], [0.67, 0.92, 21.13], [2.02, 5.36, 21.31], [2.02, 2.93, 22.26], [0.67, 9.83, 22.28], [4.7, 4.12, 2.25], [3.36, 8.62, 2.24], [3.36, 11.06, 3.2], [4.7, 6.62, 3.38], [3.36, 2.25, 3.85], [4.7, 9.16, 4.45], [3.36, 4.72, 4.65], [4.7, 0.36, 5.34], [3.35, 7.21, 5.63], [4.7, 2.84, 6.13], [3.36, 9.85, 6.62], [4.7, 5.31, 6.92], [3.36, 0.97, 7.62], [4.7, 7.93, 7.8], [3.34, 3.45, 8.38], [4.69, 10.46, 8.88], [3.36, 6.02, 9.03], [3.35, 8.45, 10.0], [4.71, 1.53, 10.08], [4.7, 4.3, 10.51], [3.35, 10.73, 11.18], [3.35, 6.39, 11.56], [3.34, 2.89, 12.18], [4.7, 8.53, 12.32], [4.68, 0.73, 12.87], [4.7, 5.1, 13.33], [3.36, 10.04, 13.96], [3.36, 7.3, 14.51], [4.7, 2.8, 14.48], [4.7, 0.36, 15.43], [3.36, 4.8, 15.62], [4.7, 9.15, 16.08], [3.36, 2.25, 16.68], [4.7, 6.69, 16.9], [3.36, 11.04, 17.56], [4.7, 4.19, 17.88], [3.36, 8.56, 18.37], [4.7, 1.53, 18.87], [3.36, 6.09, 19.18], [4.7, 10.44, 19.84], [3.36, 3.47, 20.06], [4.7, 7.98, 20.66], [3.36, 0.92, 21.13], [4.7, 5.37, 21.31], [4.7, 2.93, 22.26], [3.36, 9.83, 22.27], [7.39, 4.12, 2.25], [6.05, 8.62, 2.25], [6.05, 11.06, 3.2], [7.39, 6.62, 3.38], [6.05, 2.26, 3.85], [7.39, 9.16, 4.45], [6.05, 4.72, 4.65], [7.39, 0.36, 5.34], [6.05, 7.22, 5.63], [7.39, 2.84, 6.13], [6.05, 9.88, 6.64], [7.39, 5.31, 6.92], [6.05, 0.95, 7.61], [7.39, 7.93, 7.8], [6.05, 3.41, 8.41], [7.4, 10.46, 8.88], [6.05, 6.03, 9.04], [6.05, 8.46, 10.01], [7.39, 1.53, 10.08], [7.39, 4.3, 10.51], [6.05, 10.75, 11.18], [6.05, 6.4, 11.58], [6.05, 2.88, 12.19], [7.39, 8.53, 12.32], [7.41, 0.73, 12.87], [7.4, 5.1, 13.33], [6.05, 10.04, 13.95], [6.05, 7.3, 14.48], [7.39, 2.8, 14.48], [7.39, 0.36, 15.43], [6.05, 4.81, 15.63], [7.39, 9.15, 16.08], [6.05, 2.25, 16.68], [7.39, 6.69, 16.9], [6.05, 11.04, 17.56], [7.39, 4.19, 17.88], [6.05, 8.57, 18.37], [7.39, 1.53, 18.87], [6.05, 6.09, 19.18], [7.39, 10.44, 19.84], [6.05, 3.47, 20.06], [7.39, 7.98, 20.66], [6.05, 0.93, 21.13], [7.39, 5.37, 21.31], [7.39, 2.93, 22.26], [6.05, 9.82, 22.28], [10.08, 4.12, 2.22], [8.73, 8.62, 2.24], [8.73, 11.06, 3.2], [10.08, 6.61, 3.38], [8.74, 2.25, 3.85], [10.08, 9.15, 4.45], [8.74, 4.72, 4.65], [10.07, 0.36, 5.34], [8.74, 7.21, 5.63], [10.08, 2.84, 6.13], [8.74, 9.85, 6.62], [10.11, 5.32, 6.96], [8.73, 0.97, 7.62], [10.1, 7.88, 7.83], [8.75, 3.44, 8.39], [10.1, 10.47, 8.92], [8.73, 6.02, 9.03], [8.75, 8.45, 10.0], [10.07, 1.57, 10.04], [10.09, 4.35, 10.47], [8.74, 10.73, 11.18], [8.74, 6.39, 11.56], [8.75, 2.89, 12.18], [10.09, 8.52, 12.33], [10.08, 0.74, 12.88], [10.09, 5.12, 13.32], [8.73, 10.04, 13.96], [8.73, 7.3, 14.51], [10.08, 2.81, 14.48], [10.08, 0.36, 15.43], [8.73, 4.8, 15.62], [10.08, 9.15, 16.08], [8.74, 2.25, 16.68], [10.08, 6.69, 16.9], [8.73, 11.04, 17.56], [10.08, 4.19, 17.88], [8.73, 8.56, 18.37], [10.08, 1.53, 18.87], [8.73, 6.09, 19.18], [10.08, 10.44, 19.84], [8.73, 3.47, 20.06], [10.08, 7.98, 20.66], [8.73, 0.92, 21.13], [10.08, 5.36, 21.31], [10.08, 2.93, 22.26], [8.73, 9.83, 22.27], [0.67, 10.71, 11.2]], "top_of_the_easiest_route_A": [[0.67, 2.84, 0.06], [0.67, 10.68, 0.66], [0.67, 6.33, 1.08], [2.02, 1.38, 1.73], [0.67, 7.08, 22.78], [2.02, 0.63, 23.42], [2.02, 4.98, 23.85], [2.02, 8.54, 24.44], [3.36, 2.84, 0.06], [3.36, 10.68, 0.66], [3.36, 6.33, 1.08], [4.7, 1.38, 1.73], [3.36, 7.08, 22.78], [4.7, 0.63, 23.42], [4.7, 4.98, 23.85], [4.7, 8.54, 24.44], [6.05, 2.84, 0.06], [6.05, 10.68, 0.66], [6.05, 6.33, 1.08], [7.39, 1.38, 1.73], [6.05, 7.08, 22.78], [7.39, 0.63, 23.42], [7.39, 4.98, 23.85], [7.39, 8.54, 24.44], [8.73, 2.84, 0.06], [8.73, 10.68, 0.66], [8.73, 6.33, 1.08], [10.08, 1.38, 1.73], [8.73, 7.08, 22.78], [10.08, 0.63, 23.42], [10.08, 4.98, 23.85], [10.08, 8.54, 24.44], [2.02, 4.12, 2.21], [0.67, 8.63, 2.24], [0.67, 11.07, 3.2], [2.02, 6.62, 3.37], [0.68, 2.27, 3.85], [2.02, 9.17, 4.44], [0.67, 4.73, 4.65], [2.02, 0.37, 5.35], [0.66, 7.22, 5.62], [2.02, 2.87, 6.14], [0.66, 9.91, 6.62], [2.02, 5.35, 6.93], [0.68, 1.01, 7.62], [2.02, 8.01, 7.69], [0.7, 3.51, 8.43], [2.02, 10.52, 8.87], [1.73, 6.22, 9.36], [0.66, 8.45, 9.98], [2.01, 1.52, 10.05], [2.05, 4.15, 10.6], [0.67, 10.75, 11.16], [0.65, 2.8, 12.19], [2.01, 8.53, 12.29], [2.02, 0.68, 12.92], [2.02, 5.07, 13.29], [0.67, 10.0, 13.97], [0.66, 7.24, 14.41], [2.0, 2.76, 14.48], [2.01, 0.31, 15.45], [0.67, 4.76, 15.61], [2.01, 9.12, 16.09], [0.67, 2.22, 16.69], [2.01, 6.66, 16.89], [0.67, 11.01, 17.58], [2.01, 4.16, 17.87], [0.67, 8.54, 18.37], [2.01, 1.51, 18.87], [0.67, 6.07, 19.17], [2.01, 10.42, 19.85], [0.67, 3.46, 20.06], [2.01, 7.96, 20.66], [0.67, 0.91, 21.13], [2.01, 5.36, 21.3], [2.01, 2.92, 22.26], [0.67, 9.82, 22.28], [4.7, 4.12, 2.23], [3.36, 8.63, 2.24], [3.36, 11.07, 3.2], [4.7, 6.62, 3.37], [3.36, 2.28, 3.85], [4.71, 9.17, 4.44], [3.36, 4.73, 4.66], [4.7, 0.39, 5.33], [3.37, 7.22, 5.62], [4.7, 2.87, 6.14], [3.38, 9.92, 6.62], [4.68, 5.35, 6.97], [3.35, 1.01, 7.62], [4.68, 7.9, 7.81], [3.36, 3.52, 8.41], [4.69, 10.47, 8.88], [3.32, 8.4, 9.95], [4.71, 1.59, 10.03], [4.7, 4.34, 10.51], [3.36, 10.69, 11.17], [3.34, 6.36, 11.46], [3.39, 2.8, 12.22], [4.67, 8.52, 12.3], [4.72, 0.69, 12.91], [4.68, 5.07, 13.31], [3.35, 9.99, 13.98], [3.36, 7.26, 14.48], [4.7, 2.77, 14.49], [4.7, 0.32, 15.44], [3.36, 4.76, 15.62], [4.7, 9.12, 16.1], [3.36, 2.22, 16.69], [4.7, 6.66, 16.9], [3.35, 11.01, 17.58], [4.7, 4.16, 17.87], [3.36, 8.54, 18.38], [4.7, 1.51, 18.87], [3.36, 6.07, 19.17], [4.7, 10.42, 19.85], [3.36, 3.46, 20.06], [4.7, 7.96, 20.66], [3.36, 0.91, 21.13], [4.7, 5.36, 21.3], [4.7, 2.92, 22.26], [3.36, 9.82, 22.28], [7.39, 4.13, 2.28], [6.05, 8.63, 2.24], [6.05, 11.07, 3.2], [7.39, 6.63, 3.38], [6.04, 2.27, 3.85], [7.39, 9.17, 4.45], [6.04, 4.73, 4.66], [7.39, 0.4, 5.32], [6.05, 7.22, 5.63], [7.39, 2.87, 6.13], [6.04, 9.89, 6.64], [7.4, 5.34, 6.93], [6.04, 1.0, 7.6], [7.39, 7.93, 7.8], [6.04, 3.46, 8.41], [7.38, 10.47, 8.87], [6.05, 6.04, 9.04], [6.02, 8.46, 9.99], [7.4, 1.59, 10.02], [7.4, 4.33, 10.53], [6.04, 10.75, 11.17], [6.02, 6.41, 11.58], [6.05, 2.84, 12.17], [7.38, 8.55, 12.29], [7.4, 0.7, 12.89], [7.38, 5.06, 13.32], [6.04, 9.99, 13.97], [6.04, 7.26, 14.45], [7.39, 2.76, 14.48], [7.39, 0.32, 15.44], [6.04, 4.77, 15.61], [7.39, 9.12, 16.1], [6.05, 2.22, 16.69], [7.39, 6.66, 16.89], [6.04, 11.01, 17.58], [7.39, 4.16, 17.87], [6.04, 8.54, 18.38], [7.39, 1.51, 18.88], [6.04, 6.07, 19.17], [7.39, 10.42, 19.85], [6.04, 3.46, 20.05], [7.39, 7.96, 20.66], [6.04, 0.92, 21.13], [7.39, 5.36, 21.3], [7.39, 2.92, 22.26], [6.04, 9.82, 22.28], [10.08, 4.13, 2.23], [8.73, 8.63, 2.24], [8.73, 11.07, 3.2], [10.08, 6.63, 3.37], [8.74, 2.27, 3.85], [10.07, 9.17, 4.45], [8.74, 4.74, 4.66], [10.09, 0.4, 5.33], [8.74, 7.23, 5.63], [10.09, 2.87, 6.14], [8.74, 9.89, 6.64], [10.11, 5.34, 6.97], [8.74, 1.0, 7.6], [10.1, 7.9, 7.81], [8.76, 3.46, 8.41], [10.08, 10.49, 8.87], [8.75, 6.05, 9.05], [8.74, 8.48, 9.99], [10.08, 1.59, 10.02], [10.12, 4.4, 10.53], [8.73, 10.78, 11.15], [8.74, 6.43, 11.6], [8.74, 2.84, 12.16], [10.09, 8.56, 12.29], [10.06, 0.68, 12.9], [10.05, 5.02, 13.3], [8.73, 10.0, 13.99], [8.72, 7.26, 14.47], [10.08, 2.74, 14.49], [10.07, 0.31, 15.44], [8.73, 4.76, 15.62], [10.08, 9.12, 16.09], [8.73, 2.22, 16.69], [10.07, 6.66, 16.89], [8.73, 11.01, 17.58], [10.08, 4.16, 17.87], [8.73, 8.54, 18.38], [10.07, 1.51, 18.88], [8.73, 6.07, 19.17], [10.08, 10.42, 19.85], [8.73, 3.46, 20.06], [10.08, 7.96, 20.66], [8.73, 0.91, 21.13], [10.07, 5.36, 21.3], [10.07, 2.92, 22.26], [8.73, 9.82, 22.28], [0.63, 6.4, 11.64]]}, "notes_on_the_results": {"doubts": ["For Mo as an interstitial, or on a site beside an interstitial Rh atom, at the boundary: its highest hop along [1-10] moves 5 atoms at once, by 8.8 Å in all, in a cell only 10.7 Å wide, so its barrier may depend on that width."]}, "run_times": ["search for forms and paths on the learned potential PET-MAD, 28 runs (107 to 217 atoms): 2 to 2,682 s each on 8 vCPUs (AMD EPYC, Intel Xeon).", "search for forms and paths on the learned potential PET-MAD, 3 runs (215 to 217 atoms): 106 to 9,295 s each on 16 vCPUs (AMD EPYC 9755, Intel Xeon).", "force constants on the learned potential PET-MAD, from which DFT's optimiser starts, 32 runs (215 to 217 atoms): 59 to 406 s each on 8 vCPUs (AMD EPYC, Intel Xeon).", "r²SCAN relaxations of forms, paths and saddles in the DFT code, 41 runs (215 to 217 atoms): 11 to 247 s each on one H100.", "r²SCAN single point, with a search for lower electronic states, in the DFT code, 26 runs (107 to 217 atoms): 35 to 111 s each on one H100.", "PBEsol stresses of the perfect crystal, for its lattice, in the DFT code (1 atoms): 6 s on 16 vCPUs (AMD EPYC).", "PBEsol single point, with a search for lower electronic states, in the DFT code, 8 runs (215 to 217 atoms): 36 to 48 s each on one H100.", "RPBE stresses of the perfect crystal, for its lattice, in the DFT code (1 atoms): 5 s on 16 vCPUs (AMD EPYC).", "RPBE single point, with a search for lower electronic states, in the DFT code, 8 runs (215 to 217 atoms): 38 to 47 s each on one H100.", "r²SCAN single point, with a search for lower electronic states, in the DFT code, 2 runs (108 to 216 atoms): 39 to 89 s each on one H200.", "PBEsol single point, with a search for lower electronic states, in the DFT code (216 atoms): 39 s on one H200.", "RPBE single point, with a search for lower electronic states, in the DFT code (216 atoms): 42 s on one H200.", "r²SCAN relaxations of forms, paths and saddles in the DFT code, 6 runs (107 to 108 atoms): 192 to 526 s each on 8 vCPUs (AMD EPYC, AMD EPYC 9755).", "PBEsol single point, with a search for lower electronic states, in the DFT code, 5 runs (107 to 108 atoms): 139 to 421 s each on 8 vCPUs (AMD EPYC, AMD EPYC 9755).", "RPBE single point, with a search for lower electronic states, in the DFT code, 5 runs (107 to 108 atoms): 259 to 477 s each on 8 vCPUs (AMD EPYC, AMD EPYC 9755, Intel Xeon 6975P-C)."]}